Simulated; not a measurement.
{"formula": "La4RuIn12", "space_group": "Im-3m", "property": "optical response and colour of a metal", "method": {"name": "r²SCAN", "program": "dft", "known_error": "In our tests on 21 metals, its reflectance near 633 nm missed the measured one by 4 percentage points in the median, but by 19 to 28 in copper, TiN and AuAl₂, and in an earlier test by 38 in VN."}, "notes": ["The spectrum is that of independent particles, without local fields or spin–orbit coupling. The free electrons' damping isn't calculated, but taken as 0.1 eV. The transitions between bands are smeared by 0.1 eV, and their lifetimes, which would smooth peaks and dips, are left out.", "A reflectance is a flat surface's at normal incidence, and the colour is that of its mirror reflection in daylight. They and ε are means over polarisations. The film is free-standing and has that mean ε, and the sunlight is AM1.5G. The sphere is far smaller than the wavelength, and a value for a range is a mean over photon energy.", "r²SCAN misplaces the f levels of La, so the transitions from or to them are unreliable.", "The lowest plasmon is taken as the first energy at which ε₁ rises through zero with an ε₂ under 2, or under 5 if that zero is sharp. The strongest peak of energy loss can lie far higher. Over 8 eV ε₁ often grazes zero, so the plasmon can be many eV wide, and another zero could have counted. Its energy hasn't been tested against measurement."], "values": {"unscreened_plasma_energy_of_free_electrons_eV": 3.24, "lowest_plasmon_eV": 12.02, "interband_onset_eV": null, "reflectance_percent": {"450 nm": 61, "550 nm": 60, "633 nm": 60, "650 nm": 60}, "permittivity_at_633_nm": {"ε1": -4.0, "ε2": 25}, "interband_ε2": {"0.5 eV": 91, "0.75 eV": 42, "1 eV": 48, "1.25 eV": 30, "1.5 eV": 27, "2 eV": 25, "3 eV": 11, "5 eV": 8.5}, "plasmonic_quality_−ε1/ε2_at_633_nm": 0.16, "colour_CIELAB": {"L*": 82, "a*": 0, "b*": 0, "C*": 1}, "sunlight_absorbed_by_an_opaque_piece_percent": 37, "daylight_through_a_10_nm_film_percent": 19, "absorption_of_a_small_sphere_in_water_um2_per_um3": {"400 to 700 nm": 16, "700 to 1350 nm": 4.7}, "mean_interband_ε2_from_800_to_2500_nm": 43}, "structure": {"cell": {"a": 9.578}, "sites": [["La", "8c", 0.25, 0.25, 0.25], ["Ru", "2a", 0, 0, 0], ["In", "12d", 0.25, 0, 0.5], ["In", "12e", 0.2795, 0, 0]], "relaxed_in": "r²SCAN", "starting_structure": "a guess, made by putting other elements into another crystal's structure, and relaxing or resizing it with learned potentials"}, "ground_state": {"method": "r²SCAN", "program": "dft", "energy_above_hull_meV_per_atom": 0, "magnetic_order": "none"}, "notes_on_the_results": {"notes": ["With the transitions between bands, the lowest plasmon lies at 12.02 eV, where the mean ε₁ rises through zero and ε₂, with the free electrons' part, is 0.25.", "The mean ε₂ of the transitions between bands is already over 1 at 0.3 eV, the lowest energy that is looked at, so no onset is given. A clear window, in which it stays under 1 just above the plasmon, is looked for only where the plasmon lies under 5 eV.", "The absorption of a small sphere of it in water has no strong, clear peak between 0.5 and 5 eV, but rises to 63 μm² per μm³ by 5 eV. The sphere's plasmon needs ε₁ near −3.5 and a small ε₂."]}, "run_times": {"this_property": ["r²SCAN single point with independent-particle optics (17 atoms, 6×6×6 k-mesh, 283 bands, k·p interpolation between the k-points): 2.2 min on 4 vCPUs (AMD EPYC)."]}}